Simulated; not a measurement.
{"formula": "Ba3YAl2O8", "space_group": "P2/c", "property": "Bader charges", "method": {"name": "r²SCAN, with Bader's analysis of the density", "program": "our DFT code", "known_error": "In our tests on over 100 crystals, our DFT code's and VASP's mean charges of an element differed by 0.01 e in the median, and by about 0.3 e at most, in perchlorates, where our DFT code's match a calculation with all the electrons."}, "notes": ["Sites are numbered by element in the order of the structure's list, and are given only where an element's atoms differ by 0.05 e or more.", "A Bader charge is not an oxidation state: in a salt it's usually smaller, and in an alloy it also counts how the atoms share the space.", "Our own script averages the atoms' charges, and gives any maximum of the density on a bond between two like atoms of a non-metal or metalloid to those atoms.", "The remaining notes are on the crystal's structure and ground state.", "Where the moments lie on non-metals, the gap in r²SCAN can be far narrower than a hybrid functional's.", "r²SCAN can choose the wrong magnetic order, or give one to a crystal that really has none."], "caution": "The crystal's structure or ground state is in some doubt; see the notes after the results.", "structure": {"cell": {"a": 7.449, "b": 5.87, "c": 10.195, "beta": 94}, "sites": [["Ba", "2e", 0, 0.2235, 0.25], ["Ba", "4g", 0.3308, 0.2516, 0.582], ["Y", "2f", 0.5, 0.251, 0.25], ["Al", "4g", 0.2304, 0.2489, 0.9108], ["O", "4g", 0.0026, 0.2239, 0.6331], ["O", "4g", 0.2789, 0.2526, 0.0824], ["O", "4g", 0.3292, 0.4929, 0.8465], ["O", "4g", 0.3394, 0.0106, 0.8478]], "relaxed_in": "r²SCAN", "starting_structure": "a calculated one from the Alexandria database"}, "values": {"mean_charges_e": {"Ba": 1.58, "Y": 2.22, "Al": 2.54, "O": -1.51}, "charges_of_unlike_sites_e": {"Ba1": 1.62, "Ba2": 1.56, "O1": -1.26, "O2": -1.58, "O3": -1.59, "O4": -1.59}, "mean_basin_volumes_Å3": {"Ba": 24.1, "Y": 11.9, "Al": 3.5, "O": 16.4}}, "ground_state": {"method": "r²SCAN", "program": "our DFT code", "energy_above_hull_meV_per_atom": 64, "magnetic_order": "ferromagnetic", "kind_of_order_is_decided_in_this_method": false}, "notes_on_the_results": {"notes": ["The remaining notes are on the crystal's structure and ground state.", "The crystal's relaxation began in space group P-3m1 with 14 atoms in the primitive cell, and didn't keep that symmetry.", "The magnetic order is undecided, since the lowest states are too close to rank with confidence.", "The gap depends on the order: in r²SCAN and on the same k-points, another state, with opposed spins and no net moment, has a gap that is 0.07 eV wider."]}, "run_times": {"this_property": ["Our DFT code, r²SCAN single point with Bader charges (56 atoms, 72 k-points, spin-polarised): 2.1 min on 16 vCPUs (AMD EPYC)."]}}